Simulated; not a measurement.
{"formula": "Mn4Al11", "space_group": "P-1", "property": "phonon-limited electrical resistivity", "method": {"name": "An attempt at harmonic phonons and their coupling to each spin's electrons by linear response in PBEsol, without spin–orbit coupling, and then at the Boltzmann equation with the spins held as they came out, whose result our own script scales to the converged plasma energies", "program": "dft"}, "notes": ["Magnons and disorder of the spins are left out. They add to the resistivity and mix the two spins' currents, the more so the nearer the ordering temperature is, which isn't calculated here.", "These numbers are for spins that are held in order, which can itself make directions differ. If the real crystal orders only below 300 K, or not at all, then at 300 K its current isn't polarised, and any disordered moments may scatter more than the phonons do.", "It's in PBEsol since we don't run r²SCAN's linear response on magnets.", "The remaining notes are on the crystal's structure and ground state.", "r²SCAN can give a metal moments that are too large, or that the real one lacks, and can choose the wrong order."], "caution": "Some of these results are doubtful; see the notes after them.", "values": {"resistivity_300K_microohm_cm": null}, "structure": {"cell": {"a": 5.006, "b": 5.099, "c": 8.804, "alpha": 74.72, "beta": 87.98, "gamma": 79.9}, "sites": [["Mn", "2i", 0.3235, 0.8635, 0.5969], ["Mn", "2i", 0.3373, 0.6107, 0.1287], ["Al", "1a", 0, 0, 0], ["Al", "2i", 0.0659, 0.8441, 0.318], ["Al", "2i", 0.154, 0.5411, 0.8735], ["Al", "2i", 0.1602, 0.3003, 0.3778], ["Al", "2i", 0.4142, 0.3419, 0.6313], ["Al", "2i", 0.4763, 0.1054, 0.1274]], "relaxed_in": "r²SCAN", "starting_structure": "a measured one from the Crystallography Open Database"}, "measured": ["The measured Néel temperature is 65 K, from a kink in the susceptibility, on single crystals (Khalaniya et al., Crystals, 2025)."], "ground_state": {"method": "r²SCAN", "program": "dft", "energy_above_hull_meV_per_atom": 9, "magnetic_order": "ferrimagnetic"}, "notes_on_the_results": {"notes": ["No value is given. PBEsol loses or turns 80% of its moments, so the response would be of another state than the ground state's. Either state may be the real one.", "It is a semimetal or a poor metal, with a plasma energy of 0.56 eV and 0.09 states per eV per atom in PBEsol for both spins together, whose few or slow carriers depend too much on the functional and the mesh. The run's numbers follow all the same. They may be far off.", "The DFT code relaxed the crystal again in PBEsol, starting from the ground state's magnetic order, where its volume is 3.7% smaller, its cell's proportions change by 4% and its atoms move by up to 0.27 Å. The moments within its atoms' spheres are 82% below the ground state's, and its net moment is 0.99 μB per formula unit, against the ground state's 2.17. Linear response gave its harmonic phonons and their coupling to each spin's electrons, on a mesh that stands for a supercell 11 Å wide.", "With the spins held as they came out, the Boltzmann equation gives a perfect crystal 729 μΩ cm from phonons at 300 K, as the inverse of its mean conductivity. Its principal values are 372, 1209 and 1666. The mean free path, weighted by the current, is 3.87 nm.", "Carriers, in PBEsol: those of the majority spin have next to no states at the Fermi level. Those of the minority have a plasma energy of 0.56 eV and 0.092 states per eV per atom, with λ = 0.25 and λ_tr = 0.25. λ_tr counts each collision by how much it turns the current.", "By Ziman's formula, each spin's conductivity goes as its plasma energy squared over λ_tr. If only phonons scatter, and no collision flips a spin, the current's spin polarisation is then −100%.", "By Drude's formula, the resistivity is scaled from the plasma energies on the Fermi surface's mesh to the converged ones. On half as many points along each axis of that mesh, it differs by up to 11%. For a spin that carries much of the current, the density of states on the mesh for the Fermi surface is 4% above the converged one, so λ is probably about as much too high. The phonons' own mesh wasn't refined. The phonons were calculated directly at none of the wavevectors that would double the primitive cell, so an instability there could be missed."], "on_the_method": {"known_error": "It leaves out magnons and disorder of the spins, and in our tests it gave 0.24 to 0.79 times the measured resistivities of seven magnets that are ordered at 300 K, and Fe's current a polarisation of 21%, against 77% measured in a film (arXiv:2412.20531). Those runs had passed the checks that this one failed."}}, "run_times": {"this_property": ["PBEsol single point, 2 runs (15 atoms, spin-polarised): 7 s (48 k-points) and 55 s (480 k-points) on 4 vCPUs.", "PBEsol relaxation (15 atoms, 216 k-points, spin-polarised, 12 steps): 41 s on 16 vCPUs (AMD EPYC).", "PBEsol DFPT electron–phonon coupling with its ground state and Boltzmann resistivity (15 atoms, 243 k-points, 9-point q-mesh, 4,608-point fine k- and q-mesh, spin-polarised): 88 min on 60 vCPUs (Intel Xeon).", "Together these used 89 vCPU-hours."]}}